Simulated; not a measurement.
{"formula": "Y7AsP5", "space_group": "Cmcm", "property": "relaxed structure and formation energy", "method": {"name": "r²SCAN", "program": "dft", "known_error": "On compounds other than oxides and halides in our tests, it missed measured formation enthalpies by 0.06 eV per atom and volumes by 1.6% on average. Its competing phases and elements may have used any of our builds. Put on one zero, their energies agreed within 0.13 meV per atom in nine of ten, but about one magnetic run in fifty ended in another state."}, "notes": ["A learned potential took the relaxation's first steps, and DFT finished it. No distortion of lower symmetry was looked for, except any that an order of spins or orbitals brings, so the crystal may be unstable against one.", "In our tests the cohesive energies of 22 transition metals missed by 0.4 eV per atom on average, and a compound carries its elements' errors in proportion.", "The states at the Fermi level are averaged over about 0.1 eV.", "A label such as Y1 counts that element's sites, in the structure's order.", "The formation energy is relative to hcp Y (ferromagnetic in r²SCAN, unlike the real metal; the moments lower that metal by about 40 meV per Y atom), black As (not its usual form) and black P (measured enthalpies usually start from red P or else from white P, which lies higher).", "Our list of phases has no other structure of this formula, so none was compared."], "structure": {"cell": {"a": 4.004, "b": 13.205, "c": 23.548}, "sites": [["Y", "4c", 0, 0.4551, 0.25], ["Y", "8f", 0, 0.0895, 0.6048], ["Y", "8f", 0, 0.1784, 0.1755], ["Y", "8f", 0, 0.3633, 0.5354], ["As", "4c", 0, 0.7976, 0.25], ["P", "4a", 0, 0, 0], ["P", "8f", 0, 0.273, 0.0737], ["P", "8f", 0, 0.4563, 0.6455]], "relaxed_in": "r²SCAN", "before_relaxation": {"source": "a calculated one from the Alexandria database", "space_group": "Cmcm", "cell": {"a": 4.005, "b": 13.195, "c": 23.565}, "sites": [["Y", "4c", 0, 0.4557, 0.25], ["Y", "8f", 0, 0.0898, 0.6049], ["Y", "8f", 0, 0.1782, 0.1753], ["Y", "8f", 0, 0.3636, 0.5353], ["As", "4c", 0, 0.7968, 0.25], ["P", "4a", 0, 0, 0], ["P", "8f", 0, 0.2725, 0.0736], ["P", "8f", 0, 0.4565, 0.6451]]}}, "values": {"formation_energy_eV_per_atom": -1.724, "energy_above_hull_meV_per_atom": 1, "cohesive_energy_eV_per_atom": 5.47, "band_gap_eV": 0.0, "states_at_fermi_level_per_eV_per_atom": 0.31, "unenhanced_sommerfeld_coefficient_mJ_per_K2_per_mol_of_atoms": 0.72, "density_g_per_cm3": 4.55, "volume_Å3_per_atom": 23.94, "magnetic_order": "antiferromagnetic", "kind_of_order_is_decided_in_this_method": true, "net_moment_μB_per_formula_unit": 0.0, "dimensions_of_bonding": 3, "is_polar": false, "nearest_neighbours_Å": {"Y–P": 2.7, "Y–As": 2.89}, "neighbours": {"Y1": "2 P at 2.73 Å and 2 As at 2.89 Å [YP₂As₂, with angles of 88, 108 and 129°]", "Y2": "5 P (1 at 2.74, 2 at 2.80 and 2 at 2.83 Å) and 1 As at 3.73 Å [YP₅As octahedron, uneven bonds, angles 86 to 93°]", "Y3": "3 P (1 at 2.70 and 2 at 2.77 Å), 2 As at 3.09 Å and 1 Y at 3.51 Å", "Y4": "6 P at 2.82 to 2.87 Å [YP₆ octahedron]", "As": "8 Y (2 at 2.89, 4 at 3.09 and 2 at 3.73 Å)", "P1, P2 and P3": "6 Y at 2.70 to 2.87 Å"}, "lowest_mixture_of_other_formulas": [{"formula": "Y6P5", "space_group": "C2/m", "share_of_atoms": 0.846, "formation_energy_eV_per_atom": -1.709, "structure_is_from": "Alexandria"}, {"formula": "YAs", "space_group": "Fm-3m", "share_of_atoms": 0.154, "formation_energy_eV_per_atom": -1.816, "structure_is_from": "the Materials Project"}], "energy_above_that_mixture_meV_per_atom": 1}, "notes_on_the_results": {"notes": ["The hull is built from a list of measured and predicted phases of these elements, in the same method. Most of those were relaxed by a learned potential and then loosely by DFT, which in a few left the potential's cell as it was. Unlike the crystal, the competing phases and elements weren't searched for opposed orders of spins that no one atom holds, which could lower some of them.", "Through its 0 to 2 As and 2 to 6 P, each Y shares edges with 6 to 12 Y, and corners with 6 to 12 Y (Y–P/As–Y 88 to 180°).", "Each spin is spread over several atoms or lies between them. The spin density's absolute value adds up to 0.89 μB per formula unit, and the moments within atomic spheres, without their signs, to 0.23. The state that counts as parallel spins has a net moment of 0.83 μB per formula unit. DFT often gives a metal weak moments that the real one lacks, so this one's may not be real."]}, "run_times": {"relaxation_and_ground_state": ["The learned potential PET-MAD, first guess at the structure, which DFT may not use (26 atoms): 14 s on 4 vCPUs (AMD EPYC).", "r²SCAN single point (26 atoms, 20 k-points, spin-polarised): 35 s on 4 vCPUs (Intel Xeon).", "r²SCAN single point, 13 runs: from 14 s (26 atoms, 54 k-points, light settings) to 1.9 min (52 atoms, 48 k-points, spin-polarised, light settings) on 16 vCPUs (Intel Xeon), summing to 11 min.", "r²SCAN relaxation, 2 runs (26 atoms, 80 k-points): 43 s (6 steps) and 78 s (spin-polarised, 5 steps) on 16 vCPUs (Intel Xeon).", "r²SCAN single point, 24 runs (spin-polarised): from 16 s (26 atoms, 40 k-points, light settings) to 5.8 min (52 atoms, 20 k-points, light settings) on 16 vCPUs (Intel Xeon), summing to 48 min.", "r²SCAN single point with band energies (52 atoms, 96 k-points, bands at 60 k-points, spin-polarised): 3.2 min on 16 vCPUs (Intel Xeon).", "Together these used 17 vCPU-hours."]}}